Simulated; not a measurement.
{"formula": "La3Cu2Ga4", "space_group": "C2/m", "property": "optical response and colour of a metal", "method": {"name": "r²SCAN", "program": "dft", "known_error": "In our tests on 21 metals, its reflectance near 633 nm missed the measured one by 4 percentage points in the median, but by 19 to 28 in copper, TiN and AuAl₂, and in an earlier test by 38 in VN."}, "notes": ["The spectrum is that of independent particles, without local fields or spin–orbit coupling. The free electrons' damping isn't calculated, but taken as 0.1 eV. The transitions between bands are smeared by 0.1 eV, and their lifetimes, which would smooth peaks and dips, are left out.", "A reflectance is a flat surface's at normal incidence, and the colour is that of its mirror reflection in daylight. They and ε are means over polarisations. The film is free-standing and has that mean ε, and the sunlight is AM1.5G. The sphere is far smaller than the wavelength, and a value for a range is a mean over photon energy.", "r²SCAN puts the filled d bands of Cu too high, so any transitions from them begin too low, in a true metal by some tenths of an eV. r²SCAN misplaces the f levels of La, so the transitions from or to them are unreliable.", "The lowest plasmon is taken as the first energy at which ε₁ rises through zero with an ε₂ under 2, or under 5 if that zero is sharp. The strongest peak of energy loss can lie far higher. Over 8 eV ε₁ often grazes zero, so the plasmon can be many eV wide, and another zero could have counted. Its energy hasn't been tested against measurement."], "caution": "The crystal's structure or ground state is in some doubt; see the notes after the results.", "structure": {"cell": {"a": 10.945, "b": 4.457, "c": 8.649, "beta": 105.13}, "sites": [["La", "2a", 0, 0, 0], ["La", "4i", 0.3642, 0, 0.318], ["Cu", "4i", 0.3397, 0, 0.6746], ["Ga", "4i", 0.0977, 0, 0.4107], ["Ga", "4i", 0.2775, 0, 0.9316]], "relaxed_in": "r²SCAN", "starting_structure": "a calculated one from the Alexandria database"}, "values": {"unscreened_plasma_energy_of_free_electrons_eV": 2.7, "least_unscreened_plasma_energy_over_polarisations_eV": 1.86, "polarisation_of_plasmon_and_onset": "in the direction in which the crystal conducts best", "lowest_plasmon_eV": 12.72, "interband_onset_eV": null, "reflectance_percent": {"450 nm": 50, "550 nm": 51, "633 nm": 49, "650 nm": 51}, "permittivity_at_633_nm": {"ε1": 0.61, "ε2": 16}, "interband_ε2": {"0.5 eV": 71, "0.75 eV": 41, "1 eV": 28, "1.25 eV": 23, "1.5 eV": 24, "2 eV": 16, "3 eV": 11, "5 eV": 8.4}, "colour_CIELAB": {"L*": 76, "a*": -1, "b*": 0, "C*": 1}, "sunlight_absorbed_by_an_opaque_piece_percent": 45, "daylight_through_a_10_nm_film_percent": 27, "width_of_hyperbolic_range_eV": 0.0, "absorption_of_a_small_sphere_in_water_um2_per_um3": {"400 to 700 nm": 18, "700 to 1350 nm": 6.0}, "mean_interband_ε2_from_800_to_2500_nm": 34}, "ground_state": {"method": "r²SCAN", "program": "dft", "energy_above_hull_meV_per_atom": 49, "magnetic_order": "none"}, "notes_on_the_results": {"notes": ["The free electrons' plasma energy is 2.70 eV (3.4 along b, 2.7 at 20° from a and 1.9 at 35° from c). The plasmon is given for light polarised in the direction in which the crystal conducts best. That polarisation's ε₁ first rises through zero at 1.40 eV, but with an ε₂ of 19 that is too damped to count as a plasmon. The lowest zero that is sharp, or has little loss, is the plasmon at 12.72 eV.", "Up to 8 eV, the mean ε₂ of the transitions between bands has a local peak of 11 at 4.2 eV. For light polarised in the direction in which the crystal conducts best, the ε₂ of the transitions between bands is already over 1 at 0.3 eV, the lowest energy that is looked at, so no onset is given. A clear window, in which it stays under 1 just above the plasmon, is looked for only where the plasmon lies under 5 eV.", "At 633 nm, by axis, ε is −1.6 + 16i at 21° from a, 1.1 + 18i at 36° from c and 2.3 + 14i along b. Depending on the polarisation, the reflectance runs from 45 to 52%, a contrast of 7 points.", "The absorption of a small sphere of it in water has no strong, clear peak between 0.5 and 5 eV, but rises to 63 μm² per μm³ by 5 eV. The sphere's plasmon needs ε₁ near −3.5 and a small ε₂.", "From 0.3 eV, the lowest energy that is looked at, to 1.66 eV, ε₁ is negative for one polarisation and positive for another, and that is the widest of several such stretches. But to count as hyperbolic it has to be larger in size than ε₂ in both, and no such range is 0.05 eV wide. Within that stretch it comes nearest at 0.30 eV, where ε is −89 + 155i along b and 42 + 110i nearly perpendicular to the ab plane.", "The remaining notes are on the crystal's structure and ground state.", "Started from a learned potential's guess instead, DFT relaxes the crystal into another form, with space group C2/m and 22.36 Å³ per atom, which is 20 meV per atom lower.", "Another structure of this formula, one built by analogy with a form of Dy₃Cu₂Ga₄, in space group Cm, lies 20 meV per atom below the crystal."]}, "run_times": {"this_property": ["r²SCAN single point with independent-particle optics (9 atoms, 300 k-points, 157 bands, k·p interpolation between the k-points): 4.5 min on 4 vCPUs (Intel Xeon)."]}}